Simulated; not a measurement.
{"formula": "CrSeS", "space_group": "P-3m1", "property": "magnetic ordering temperature, exchange couplings and magnons", "method": {"name": "r²SCAN linear response, with a classical Monte Carlo", "program": "The DFT code and UppASD 6.0.2", "known_error": "On insulators it came within a fifth of the measured ordering temperature for 10 of 16 in our first test, but within a quarter for only 3 of 11 in a second, where it gave 0.5 to 5 times the measured one."}, "notes": ["These values belong to the calculated collinear order, which may well not be the real one, and another order would have others.", "The spins are turned slightly, with all the electrons free to relax, and the energy is mapped on E = −Σ J e·e over pairs of unit vectors, so a positive J favours parallel spins.", "The response is on a k-mesh of 72 points, with 252 empty bands and a smearing of 0.05 eV.", "The model leaves out anisotropy, which can hold a collinear order against a small gain.", "The Curie–Weiss temperature is much rougher than an ordering temperature, and can have the wrong sign where couplings compete.", "A coupling's neighbours are the number of such pairs that an atom of its first site has, on average.", "With the same couplings, quantum spins S would have mean-field and Curie–Weiss temperatures (S + 1)/S times as large as these classical ones.", "For Cr, Mn, Fe and Ni, r²SCAN's couplings are about 1.1 to 1.7 times too strong (judging by Alaei et al., arXiv:2504.15764). Classical spins order too low, which partly hides that in the temperature.", "The remaining notes are on the crystal's structure and ground state.", "Without a U, the gap in r²SCAN+rVV10 of a compound with moments on an open d shell can be several times too narrow.", "r²SCAN+rVV10 can choose the wrong magnetic order, or give one to a crystal that really has none."], "caution": "Some of these results are doubtful; see the notes after them.", "values": {"neel_temperature_K": null, "mean_field_temperature_K": null, "curie_weiss_temperature_K": -1020, "model_keeps_the_order": false, "magnon_bandwidth_meV": null, "mean_spins_with_what_they_induce_μB": {"Cr": 1.49}, "chief_couplings": [{"pair": "Cr–Cr", "distance_Å": 3.21, "neighbours": 2, "spins": "opposed", "J_meV": -72.6}, {"pair": "Cr–Cr", "distance_Å": 3.21, "neighbours": 4, "spins": "half opposed", "J_meV": -21.7}, {"pair": "Cr–Cr", "distance_Å": 5.57, "neighbours": 2, "spins": "opposed", "J_meV": -15.9}, {"pair": "Cr–Cr", "distance_Å": 5.57, "neighbours": 4, "spins": "parallel", "J_meV": -1.4}, {"pair": "Cr–Cr", "distance_Å": 6.43, "neighbours": 2, "spins": "opposed", "J_meV": 13.2}, {"pair": "Cr–Cr", "distance_Å": 6.43, "neighbours": 2, "spins": "parallel", "J_meV": -3.9}, {"pair": "Cr–Cr", "distance_Å": 6.43, "neighbours": 2, "spins": "opposed", "J_meV": 1.1}, {"pair": "Cr–Cr", "distance_Å": 8.09, "neighbours": 6, "spins": "67% opposed", "J_meV": {"from": -0.6, "to": 0.1}}, {"pair": "Cr–Cr", "distance_Å": 8.5, "neighbours": 12, "spins": "33% opposed", "J_meV": {"from": -2.8, "to": 1.3}}, {"pair": "Cr–Cr", "distance_Å": 8.68, "neighbours": 3, "spins": "33% opposed", "J_meV": -0.4}, {"pair": "Cr–Cr", "distance_Å": 8.68, "neighbours": 3, "spins": "33% opposed", "J_meV": 0.1}]}, "structure": {"cell": {"a": 3.214, "c": 12.527}, "sites": [["Cr", "2c", 0, 0, 0.2341], ["Se", "2d", "1/3", "2/3", 0.3635], ["S", "2d", "1/3", "2/3", 0.1224]], "relaxed_in": "r²SCAN+rVV10", "starting_structure": "a calculated one from the Open Quantum Materials Database"}, "ground_state": {"method": "r²SCAN+rVV10", "program": "dft", "energy_above_hull_meV_per_atom": 205, "magnetic_order": "antiferromagnetic", "kind_of_order_is_decided_in_this_method": false}, "notes_on_the_results": {"notes": ["In this calculation it is an insulator, with a gap of 0.38 eV. That is judged on a k-mesh, between whose points so narrow a gap may close.", "All of one atom's couplings add up to: Cr +171 meV. In such a sum each counts as positive where it favours this order. The model fades them out between 7 and 14 Å, and each sum is of the faded ones, though the chief couplings are given whole. Pairs that the crystal's symmetry relates have different couplings in this order, which no Heisenberg model on a rigid lattice would give. One cause may be that the order strains the cell, so that the pairs' lengths differ from those listed by up to 0.07 Å. The couplings are therefore averaged, and then add up to: Cr +54.0 meV. In the model, parallel spins lie 159 meV per spin above this order, with the structure held.", "Cooled in UppASD, the model ends in another collinear order, 31 meV per spin below this order. That gain is 53.6% of the cooled state's energy. In that state the Cr–Cr pairs at 3.21 Å that are opposed in this order have a mean cosine of 0.00, and the Cr–Cr pairs at 3.21 Å that are parallel in this order have a mean cosine of −1.00. That is for the averaged couplings. With those that were calculated, a small turn lowers this order's energy.", "In a classical Monte Carlo (UppASD) the cooled state orders at 185 K, against 450 K in mean field. Since that state isn't the collinear order that was calculated, neither of its temperatures is given as a value. Couplings from small turns may not hold so far from the calculated order, so they suggest only that turning some spins would lower it. In one direction its order has next to no stiffness, since its layers or chains are hardly coupled or since couplings cancel, and a lone layer or chain of such spins never quite orders. So the Monte Carlo's figure is only an estimate: the temperature at which the order spreads across the finite sample that was simulated, or across one of its layers. Whether and where the real crystal orders would depend on its anisotropy and on quantum fluctuations, which are left out.", "The remaining notes are on the crystal's structure and ground state.", "The magnetic order is undecided, since the states that were compared may fill their orbitals differently.", "In its magnetic order, a distortion strains the crystal by up to 0.7% and shifts atoms by up to 0.02 Å, which is averaged out in the structure that is given."]}, "run_times": {"this_property": ["r²SCAN single point (24 atoms, 42 k-points, spin-polarised, light settings): 11 s on 16 vCPUs (AMD EPYC).", "r²SCAN single point with exchange couplings (24 atoms, 72 k-points, spin-polarised): 25 min on 16 vCPUs (AMD EPYC).", "UppASD, classical Heisenberg Monte Carlo temperature scan with the model's ground state (8 spins and 800 couplings per cell, supercells of some thousands of spins): 66 s on 16 vCPUs (Intel Xeon).", "Together these used 7.0 vCPU-hours."]}}